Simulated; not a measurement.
{"formula": "MoS2", "space_group": "R3m", "property": "piezoelectric response", "method": {"name": "r²SCAN+rVV10, from the Berry phases and stresses of strained cells, the Born charges and the vibrations at Γ, at 0 K, with the response to a field in r²SCAN", "program": "dft", "known_error": "In our tests of r²SCAN on three crystals like wurtzite, d₃₃ was 2 to 20% from the measured one, and a soft crystal's coefficients, or those whose electrons' and atoms' parts largely cancel, can be much further off."}, "notes": ["The coefficients are the independent ones of one domain, in Voigt's notation, with x along a and y in the plane of a and b. e is for a held strain, and d for a free crystal."], "caution": "Some of these results are doubtful; see the notes after them.", "values": {"largest_longitudinal_e_C_per_m2": 0.53, "largest_longitudinal_d_pC_per_N": 3.1, "largest_shear_d_pC_per_N": 6.2, "size_of_hydrostatic_d_pC_per_N": 1.9, "largest_longitudinal_g_mV_m_per_N": 38.0, "largest_thickness_coupling_k2_percent": 0.9, "largest_shear_thickness_coupling_k2_percent": 2.4, "largest_clamped_film_e31f_C_per_m2": 0.66, "largest_harvesting_figure_GPa": 3.3, "e_C_per_m2": {"e15": 0.03, "e22": -0.53, "e31": 0.01, "e33": 0.09}, "d_pC_per_N": {"d15": 0.3, "d22": -3.1, "d31": -0.1, "d33": 2.0}, "elastic_constants_GPa": {"C11": 234, "C12": 61.9, "C13": 13.2, "C33": 43.9, "C44": 15.6, "C14": 3.8}}, "measured": ["Measured: C33 48.32 GPa (3-layer polytype, Raman interlayer breathing modes).", "Measured: C33 48.3 GPa (extrapolated to the bulk, at room temperature, by Raman spectroscopy of interlayer modes, on thin flakes of 2 to 13 layers).", "Measured: C44 16.9 GPa (3-layer polytype, Raman interlayer shear modes)."], "structure": {"cell": {"a": 3.175, "c": 18.585}, "sites": [["Mo", "3a", 0, 0, 0], ["S", "3a", 0, 0, 0.2497], ["S", "3a", 0, 0, 0.417]], "relaxed_in": "r²SCAN+rVV10", "starting_structure": "a measured one from the Crystallography Open Database"}, "ground_state": {"method": "r²SCAN+rVV10", "program": "dft", "energy_above_hull_meV_per_atom": 0, "magnetic_order": "none"}, "notes_on_the_results": {"notes": ["The longitudinal e is largest in size along (x, y, z) = (0.00, −1.00, 0.04), at +0.53 C/m². Of that, +0.46 comes from the electrons with the atoms held, and +0.07 from the atoms' shifts, which follow the vibration at 384 cm⁻¹ (60% S and 40% Mo, by kinetic energy).", "A plate's most nearly longitudinal thickness vibration has a coupling k² of up to 0.9%, with the plate's normal along (x, y, z) = (0.00, −1.00, 0.10). Along it, the static permittivity with the cell held is 14.9, and the stiffness against stretching is 232 GPa. A shear thickness vibration's k² is up to 2.4%, with the normal along a.", "In a film that its substrate holds in the plane, the transverse coefficient e₃₁,f, which is the charge on its faces for a stretch in the plane, is up to 0.66 C/m² in size, with the film's normal along (x, y, z) = (0.00, −1.00, 0.02). The harvesting figure e₃₁,f²/ε is up to 3.3 GPa, with the normal along (x, y, z) = (0.00, −1.00, 0.05), where the film's relative permittivity is 15.1.", "In size, the largest longitudinal d is 3.1 pC/N, along (x, y, z) = (0.00, −1.00, 0.02). The largest voltage coefficient g of a plate with electrodes on its faces, which is d over the free crystal's permittivity, both along its normal, is 38.0 mV m/N, along c. The largest shear coefficient of any cut is 6.2 pC/N in size, with the field along a, and the shear in a plane that contains the field. The hydrostatic coefficient, which is the polarisation that an equal pressure on all sides gives, is 1.9 pC/N in size. For a field along the polar axis, in whichever sense gives the larger result, the least of the three principal strain coefficients is −0.1 pC/N. That is no further from zero than its error of 0.8 pC/N, so its sign isn't settled.", "The remaining notes are on the crystal's structure and ground state.", "At its size, the gap in r²SCAN+rVV10 is typically 20 to 40% too narrow, by our tests, and can be under half the real one."]}, "run_times": {"this_property": ["r²SCAN+rVV10 finite-difference Γ-point phonons with their ground state (3 atoms, 338 k-points): 97 s on 4 vCPUs (AMD EPYC).", "r²SCAN DFPT permittivity and Born charges with their ground state (3 atoms, 338 k-points, 2,704-point k-mesh for the field's response in a reduced basis): 88 s on 16 vCPUs (AMD EPYC).", "r²SCAN+rVV10 single point with Berry-phase polarisation, 5 runs (3 atoms, 11×11×11 k-mesh): 16 to 31 s each on 4 vCPUs (AMD EPYC), summing to 2.1 min.", "Together these used 38 vCPU-minutes."]}}